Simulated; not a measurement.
{"formula": "CsKGeSeS2", "space_group": "C2/m", "property": "relaxed structure and formation energy", "method": {"name": "r²SCAN+rVV10", "program": "dft"}, "notes": ["A learned potential took the relaxation's first steps, and DFT finished it. No distortion of lower symmetry was looked for, except any that an order of spins or orbitals brings, so the crystal may be unstable against one.", "The hull is built from a list of measured and predicted phases of these elements, in the same method. Most of those were relaxed by a learned potential and then loosely by DFT, which in a few left the potential's cell as it was.", "A label such as S1 counts that element's sites, in the structure's order.", "The formation energy is relative to bcc Cs, bcc K, diamond Ge, trigonal Se and orthorhombic S₈.", "Our list of phases has no other structure of this formula, so none was compared.", "The gap in r²SCAN+rVV10 is typically 20 to 30% too narrow, by our tests."], "values": {"formation_energy_eV_per_atom": -1.108, "energy_above_hull_meV_per_atom": 0, "cohesive_energy_eV_per_atom": 3.54, "band_gap_eV": 2.26, "gap_is_direct": false, "least_direct_gap_eV": 2.41, "density_g_per_cm3": 3.43, "volume_Å3_per_atom": 31.33, "magnetic_order": "none", "dimensions_of_bonding": 3, "is_polar": false, "nearest_neighbours_Å": {"Ge–S": 2.16, "Ge–Se": 2.29, "K–S": 3.17, "Cs–S": 3.5}, "neighbours": {"Cs": "5 S (1 at 3.50, 2 at 3.54 and 2 at 3.71 Å) and 2 Se at 3.56 and 3.57 Å [2 more S at 4.42 Å]", "K": "4 S (1 at 3.17, 1 at 3.18 and 2 at 3.58 Å) and 3 Se (1 at 3.30 and 2 at 3.51 Å)", "Ge": "3 S (1 at 2.16 and 2 at 2.31 Å) and 1 Se at 2.29 Å [GeS₃Se tetrahedron, angles 93 to 116°]", "Se": "1 Ge at 2.29 Å, 3 K (1 at 3.30 and 2 at 3.51 Å) and 2 Cs at 3.56 and 3.57 Å", "S1": "2 Ge at 2.31 Å (87° apart), 2 K at 3.58 Å and 2 Cs at 3.71 Å", "S2": "1 Ge at 2.16 Å, 2 K at 3.17 and 3.18 Å and 3 Cs (1 at 3.50 and 2 at 3.54 Å)"}, "shortest_distances_of_other_pairs_Å": {"Ge–Ge": 3.17, "K–Ge": 3.8}, "lowest_mixture_of_other_formulas": [{"formula": "Cs2GeSeS2", "space_group": "C2/m", "share_of_atoms": 0.5, "formation_energy_eV_per_atom": -1.135, "structure_is_from": "OQMD"}, {"formula": "K2GeSeS2", "space_group": "P-1", "share_of_atoms": 0.5, "formation_energy_eV_per_atom": -1.08, "structure_is_from": "OQMD"}], "energy_above_that_mixture_meV_per_atom": 0}, "structure": {"cell": {"a": 13.661, "b": 6.949, "c": 9.987, "beta": 127.52}, "sites": [["Cs", "4i", 0.2087, 0, 0.8327], ["K", "4i", 0.422, 0, 0.6365], ["Ge", "4i", 0.1235, 0, 0.1882], ["Se", "4i", 0.1185, 0, 0.4133], ["S", "4g", 0, 0.2412, 0], ["S", "4i", 0.3042, 0, 0.2472]], "relaxed_in": "r²SCAN+rVV10", "before_relaxation": {"source": "a calculated one from the Open Quantum Materials Database", "space_group": "C2/m", "cell": {"a": 14.059, "b": 7.104, "c": 10.29, "beta": 127.74}, "sites": [["Cs", "4i", 0.2047, 0, 0.8267], ["K", "4i", 0.4145, 0, 0.6228], ["Ge", "4i", 0.1219, 0, 0.1828], ["Se", "4i", 0.1185, 0, 0.4058], ["S", "4g", 0, 0.2382, 0], ["S", "4i", 0.2987, 0, 0.2389]]}}, "notes_on_the_results": {"notes": ["Through its 1 Se and 3 S, Ge shares an edge with 1 Ge. That count leaves out Cs and K.", "No moments survive from a start with parallel spins.", "The band gap is indirect, from the zone-boundary point k = (1, 0, 0) to the zone-boundary point k = (1, 0, −0.5). The least direct gap lies at the zone-boundary point k = (1, 0, −0.5). Here k is in the reciprocal axes of the conventional cell."], "on_the_method": {"known_error": "On compounds with a large volume per atom in our tests, it missed measured formation enthalpies by 0.06 eV per atom and volumes by 1.7% on average. Its competing phases and elements may have used any of our builds. Put on one zero, their energies agreed within 0.13 meV per atom in nine of ten, but about one magnetic run in fifty ended in another state."}}, "run_times": {"relaxation_and_ground_state": ["The learned potential PET-MAD, first guess at the structure, which DFT may not use (12 atoms): 11 s on 4 vCPUs (AMD EPYC).", "r²SCAN+rVV10 single point (12 atoms, 30 k-points, spin-polarised): 36 s on 4 vCPUs (Intel Xeon).", "r²SCAN+rVV10 single point (12 atoms, 108 k-points): 10 s on 16 vCPUs (Intel Xeon).", "r²SCAN+rVV10 relaxation (12 atoms, 30 k-points, 6 steps): 11 s on 16 vCPUs (Intel Xeon).", "r²SCAN+rVV10 single point with band energies (12 atoms, 36 k-points, bands at 62 k-points): 10 s on 16 vCPUs (Intel Xeon).", "r²SCAN+rVV10 single point with band energies (12 atoms, 36 k-points, bands at 10 k-points): 9 s on 4 vCPUs (AMD EPYC).", "Together these used 12 vCPU-minutes."]}}